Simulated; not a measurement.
{"formula": "Cu2SiTe4", "space_group": "P-42m", "property": "optical response and colour of a metal", "method": {"name": "r²SCAN+rVV10", "program": "dft", "known_error": "In our tests on 21 metals, its reflectance near 633 nm missed the measured one by 4 percentage points in the median, but by 19 to 28 in copper, TiN and AuAl₂, and in an earlier test by 38 in VN."}, "notes": ["The spectrum is that of independent particles, without local fields or spin–orbit coupling. The free electrons' damping isn't calculated, but taken as 0.1 eV. The transitions between bands are smeared by 0.1 eV, and their lifetimes, which would smooth peaks and dips, are left out.", "A reflectance is a flat surface's at normal incidence, and the colour is that of its mirror reflection in daylight. They and ε are means over polarisations. The film is free-standing and has that mean ε, and the sunlight is AM1.5G. The sphere is far smaller than the wavelength, and a value for a range is a mean over photon energy. The dip is the lowest clear local minimum from 390 to 750 nm, and its place is only rough.", "r²SCAN+rVV10 puts the filled d bands of Cu too high, so any transitions from them begin too low, in a true metal by some tenths of an eV.", "The lowest plasmon is taken as the first energy at which ε₁ rises through zero with an ε₂ under 2, or under 5 if that zero is sharp. The strongest peak of energy loss can lie far higher."], "values": {"unscreened_plasma_energy_of_free_electrons_eV": 3.49, "least_unscreened_plasma_energy_over_polarisations_eV": 3.33, "polarisation_of_plasmon_and_onset": "along c", "lowest_plasmon_eV": 1.54, "interband_onset_eV": null, "width_of_clear_window_above_plasmon_eV": 0.0, "reflectance_percent": {"450 nm": 25, "550 nm": 18, "633 nm": 18, "650 nm": 19}, "permittivity_at_633_nm": {"ε1": 2.6, "ε2": 3.6}, "dip_in_reflectance": {"wavelength_nm": 610, "reflectance_percent": 17}, "interband_ε2": {"0.5 eV": 40, "0.75 eV": 17, "1 eV": 7.5, "1.25 eV": 2.4, "1.5 eV": 2.1, "2 eV": 3.2, "3 eV": 5.7, "5 eV": 9.1}, "colour_CIELAB": {"L*": 50, "a*": 4, "b*": -11, "C*": 12}, "sunlight_absorbed_by_an_opaque_piece_percent": 58, "daylight_through_a_10_nm_film_percent": 71, "width_of_hyperbolic_range_eV": 0.0, "absorption_of_a_small_sphere_in_water_um2_per_um3": {"400 to 700 nm": 11, "700 to 1350 nm": 21}, "mean_interband_ε2_from_800_to_2500_nm": 11}, "structure": {"cell": {"a": 5.918, "c": 5.407}, "sites": [["Cu", "2e", 0.5, 0, 0], ["Si", "1b", 0.5, 0.5, 0.5], ["Te", "4n", 0.2402, 0.2402, 0.2604]], "relaxed_in": "r²SCAN+rVV10", "starting_structure": "a calculated one from the Alexandria database"}, "ground_state": {"method": "r²SCAN+rVV10", "program": "dft", "energy_above_hull_meV_per_atom": 62, "magnetic_order": "none"}, "notes_on_the_results": {"notes": ["The free electrons' plasma energy is 3.49 eV (3.3 across c and 3.8 along c). The plasmon is given for light polarised along c, where the crystal conducts best. With the transitions between bands, the lowest plasmon lies at 1.54 eV, where that polarisation's ε₁ rises through zero and ε₂, with the free electrons' part, is 2.3. With such a loss a zero counts only if its width is under a fifth of its energy, and this one's width is 0.29 eV, which depends on the assumed damping. By axis, the lowest plasmons are: none under 8 eV (a zero at 1.52 eV is too damped) across c and 1.54 eV along c.", "Up to 8 eV, the mean ε₂ of the transitions between bands has local peaks of 3.7 at 1.9 eV and 12 at 4.1 eV. For light polarised along c, the ε₂ of the transitions between bands is already over 1 at 0.3 eV, the lowest energy that is looked at, so no onset is given. It is over 1 at the plasmon, so no clear window, in which it would stay under 1, opens there.", "At 633 nm, depending on the polarisation, it reflects 20% across c and 14% along c, a contrast of 7 points by the unrounded values.", "Between 0.5 and 5 eV, a small sphere of it in water absorbs with its most prominent peak at 1.39 eV, where its cross-section for each volume is 73 μm² per μm³ and ε is −3.7 + 1.6i for the polarisation that absorbs most. The sphere's plasmon needs ε₁ near −3.5 and a small ε₂.", "From 5.55 eV to 6.65 eV, ε₁ is negative for one polarisation and positive for another, and that is the widest of several such stretches. But to count as hyperbolic it has to be larger in size than ε₂ in both, and no such range is 0.05 eV wide. Within that stretch it comes nearest at 5.88 eV, where ε is −1.6 + 8.2i across c and 1.2 + 7.1i along c."]}, "run_times": {"this_property": ["r²SCAN+rVV10 single point with independent-particle optics (7 atoms, 320 k-points, 80-point k-mesh for the optics, 107 bands, k·p interpolation between the k-points): 28 s on 4 vCPUs (AMD EPYC)."]}}